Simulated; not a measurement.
{"series": "on hydroxylated β-Ga₂O₃(010), with 5.8 terminal OH and 5.8 bridging OH per nm²: SnL₄ binds at O–H and loses L as HL", "what_changes": "the ligand L", "about": "These values are gathered from the members' own records, and the series may have further members that aren't given here. A pair of members is compared in the methods that have both. The methods disagree on it if two put it in opposite orders, each by more than any stated margin, and it's otherwise too close to tell if one is within that margin. Signs are counted likewise. A percentage is null where the mean size is within the margin. Agreement between methods doesn't show that they're right.", "quantities": [{"quantity": "the barrier from the lowest earlier minimum on the surface to the saddle, in eV"}, {"quantity": "the largest rise on the whole way from the reactants to the products, any desorption included, in eV", "methods_and_checks": ["Plane-wave PAW DFT on slabs in the DFT code, with no zero-point terms. A learned potential proposed the structures, r²SCAN+rVV10 converged them, and any other method is a single point on those. This sort of step missed our check against measurements. Against 4 measured apparent activation energies, of silanes with silica's OH and of water with Al–CH₃, with zero-point terms added, r²SCAN+rVV10 was off by 0.27 eV on average (31% of their mean size), and too low in 2. On the same structures the error was 0.26 eV (30%) in HSE06-D3(BJ), 0.28 eV (33%) in rev-vdW-DF2, 0.48 eV (56%) in RPBE. Of 5 differences over 0.3 eV between those cases, r²SCAN+rVV10 had the right sign in 3, and was off by 0.45 eV (55%) on average. One reference was measured in supercritical CO₂, and one is our slope through two measured rates. No barrier of a metal precursor, or on a nitride, was checked. As a rough test of energies, one molecule's ligand exchanges in r²SCAN+rVV10 released this share of a whole cycle's measured heat, which includes the film's condensation: 72% for Al₂O₃. RPBE has no dispersion term, so can put a state that dispersion binds, as it does a large adsorbed molecule, far too high. The methods' agreement is therefore also counted without it."], "members": [{"member": "Br", "note": "Its own record lists a doubt. Its largest rise ends at a product far above its lowest.", "r²SCAN+rVV10": 1.63, "HSE06-D3(BJ)": 1.66, "rev-vdW-DF2": 1.43, "RPBE": 1.3, "ωB97M-V": 1.56}, {"member": "Cl", "note": "Its own record lists a doubt. Its largest rise ends at a product far above its lowest.", "r²SCAN+rVV10": 1.44, "HSE06-D3(BJ)": 1.42, "rev-vdW-DF2": 1.24, "RPBE": 1.3, "ωB97M-V": 1.38}, {"member": "I", "note": "Its own record lists a doubt.", "r²SCAN+rVV10": 1.37, "HSE06-D3(BJ)": 1.49, "rev-vdW-DF2": 1.17, "RPBE": 1.47, "ωB97M-V": 1.35}, {"member": "Me", "r²SCAN+rVV10": 1.38, "HSE06-D3(BJ)": 1.47, "rev-vdW-DF2": 1.36, "RPBE": 1.97, "ωB97M-V": 1.55}, {"member": "OMe (monomer)", "note": "Its own record lists a doubt. Its largest rise ends at a product far above its lowest.", "r²SCAN+rVV10": 3.06, "HSE06-D3(BJ)": 2.77, "rev-vdW-DF2": 2.55, "RPBE": 0.79, "ωB97M-V": 3.03}], "agreement": {"margin": 0.03, "all methods but RPBE": {"on_each_member's_sign": {"agree": 5, "disagree": 0}, "on_each_pair's_order": {"agree": 6, "disagree": 2, "too_close_to_tell": 2}}, "all methods": {"on_each_member's_sign": {"agree": 5, "disagree": 0}, "on_each_pair's_order": {"agree": 0, "disagree": 8, "too_close_to_tell": 2}}, "HSE06-D3(BJ) against r²SCAN+rVV10": {"on_each_member's_sign": {"agree": 5, "disagree": 0}, "on_each_pair's_order": {"agree": 7, "disagree": 2, "too_close_to_tell": 1}, "mean_difference": -0.014, "mean_absolute_difference_as_percent_of_the_mean_size": 6.2, "mean_absolute_difference_in_changes_between_members_as_percent_of_their_mean_size": 25.6}, "rev-vdW-DF2 against r²SCAN+rVV10": {"on_each_member's_sign": {"agree": 5, "disagree": 0}, "on_each_pair's_order": {"agree": 8, "disagree": 1, "too_close_to_tell": 1}, "mean_difference": -0.226, "mean_absolute_difference_as_percent_of_the_mean_size": 12.7, "mean_absolute_difference_in_changes_between_members_as_percent_of_their_mean_size": 27.0}, "ωB97M-V against r²SCAN+rVV10": {"on_each_member's_sign": {"agree": 5, "disagree": 0}, "on_each_pair's_order": {"agree": 6, "disagree": 1, "too_close_to_tell": 3}, "mean_difference": -0.002, "mean_absolute_difference_as_percent_of_the_mean_size": 3.9, "mean_absolute_difference_in_changes_between_members_as_percent_of_their_mean_size": 14.3}, "RPBE against r²SCAN+rVV10": {"on_each_member's_sign": {"agree": 5, "disagree": 0}, "on_each_pair's_order": {"agree": 0, "disagree": 8, "too_close_to_tell": 2}, "mean_difference": -0.41, "mean_absolute_difference_as_percent_of_the_mean_size": 38.6, "mean_absolute_difference_in_changes_between_members_as_percent_of_their_mean_size": 169.4}}}, {"quantity": "the saddle's energy from the gas, in eV"}, {"quantity": "the adsorption energy, in eV", "methods_and_checks": ["Plane-wave PAW DFT on slabs in the DFT code, with no zero-point terms. A learned potential proposed the structures, r²SCAN+rVV10 converged them, and any other method is a single point on those. This sort of step missed our check against measurements. Against 4 measured apparent activation energies, of silanes with silica's OH and of water with Al–CH₃, with zero-point terms added, r²SCAN+rVV10 was off by 0.27 eV on average (31% of their mean size), and too low in 2. On the same structures the error was 0.26 eV (30%) in HSE06-D3(BJ), 0.28 eV (33%) in rev-vdW-DF2, 0.48 eV (56%) in RPBE. Of 5 differences over 0.3 eV between those cases, r²SCAN+rVV10 had the right sign in 3, and was off by 0.45 eV (55%) on average. One reference was measured in supercritical CO₂, and one is our slope through two measured rates. No barrier of a metal precursor, or on a nitride, was checked. As a rough test of energies, one molecule's ligand exchanges in r²SCAN+rVV10 released this share of a whole cycle's measured heat, which includes the film's condensation: 72% for Al₂O₃. RPBE has no dispersion term, so can put a state that dispersion binds, as it does a large adsorbed molecule, far too high. The methods' agreement is therefore also counted without it."], "members": [{"member": "Br", "note": "Its own record lists a doubt. Its largest rise ends at a product far above its lowest.", "r²SCAN+rVV10": -1.71, "HSE06-D3(BJ)": -1.77, "rev-vdW-DF2": -1.28, "RPBE": 0.11, "ωB97M-V": -1.63}, {"member": "Cl", "note": "Its own record lists a doubt. Its largest rise ends at a product far above its lowest.", "r²SCAN+rVV10": -1.9, "HSE06-D3(BJ)": -1.88, "rev-vdW-DF2": -1.49, "RPBE": -0.19, "ωB97M-V": -1.81}, {"member": "I", "note": "Its own record lists a doubt.", "r²SCAN+rVV10": -1.49, "HSE06-D3(BJ)": -1.67, "rev-vdW-DF2": -1.1, "RPBE": 0.54, "ωB97M-V": -1.48}, {"member": "Me", "r²SCAN+rVV10": -0.65, "HSE06-D3(BJ)": -0.64, "rev-vdW-DF2": -0.49, "RPBE": 0.57, "ωB97M-V": -0.64}, {"member": "OMe (monomer)", "note": "Its own record lists a doubt. In its adsorbed state a bond of the surface's own has already changed. Its largest rise ends at a product far above its lowest.", "r²SCAN+rVV10": -3.96, "HSE06-D3(BJ)": -3.62, "rev-vdW-DF2": -3.21, "RPBE": -0.47, "ωB97M-V": -3.83}], "agreement": {"margin": 0.03, "all methods but RPBE": {"on_each_member's_sign": {"agree": 5, "disagree": 0}, "on_each_pair's_order": {"agree": 10, "disagree": 0}}, "all methods": {"on_each_member's_sign": {"agree": 2, "disagree": 3}, "on_each_pair's_order": {"agree": 9, "disagree": 0, "too_close_to_tell": 1}}, "HSE06-D3(BJ) against r²SCAN+rVV10": {"on_each_member's_sign": {"agree": 5, "disagree": 0}, "on_each_pair's_order": {"agree": 10, "disagree": 0}, "mean_difference": 0.026, "mean_absolute_difference_as_percent_of_the_mean_size": 6.3, "mean_absolute_difference_in_changes_between_members_as_percent_of_their_mean_size": 15.9}, "rev-vdW-DF2 against r²SCAN+rVV10": {"on_each_member's_sign": {"agree": 5, "disagree": 0}, "on_each_pair's_order": {"agree": 10, "disagree": 0}, "mean_difference": 0.428, "mean_absolute_difference_as_percent_of_the_mean_size": 22.0, "mean_absolute_difference_in_changes_between_members_as_percent_of_their_mean_size": 17.4}, "ωB97M-V against r²SCAN+rVV10": {"on_each_member's_sign": {"agree": 5, "disagree": 0}, "on_each_pair's_order": {"agree": 10, "disagree": 0}, "mean_difference": 0.064, "mean_absolute_difference_as_percent_of_the_mean_size": 3.3, "mean_absolute_difference_in_changes_between_members_as_percent_of_their_mean_size": 4.6}, "RPBE against r²SCAN+rVV10": {"on_each_member's_sign": {"agree": 2, "disagree": 3}, "on_each_pair's_order": {"agree": 9, "disagree": 0, "too_close_to_tell": 1}, "mean_difference": 2.05, "mean_absolute_difference_as_percent_of_the_mean_size": 105.8, "mean_absolute_difference_in_changes_between_members_as_percent_of_their_mean_size": 69.1}}}, {"quantity": "the reaction energy, in eV", "methods_and_checks": ["Plane-wave PAW DFT on slabs in the DFT code, with no zero-point terms. A learned potential proposed the structures, r²SCAN+rVV10 converged them, and any other method is a single point on those. This sort of step missed our check against measurements. Against 4 measured apparent activation energies, of silanes with silica's OH and of water with Al–CH₃, with zero-point terms added, r²SCAN+rVV10 was off by 0.27 eV on average (31% of their mean size), and too low in 2. On the same structures the error was 0.26 eV (30%) in HSE06-D3(BJ), 0.28 eV (33%) in rev-vdW-DF2, 0.48 eV (56%) in RPBE. Of 5 differences over 0.3 eV between those cases, r²SCAN+rVV10 had the right sign in 3, and was off by 0.45 eV (55%) on average. One reference was measured in supercritical CO₂, and one is our slope through two measured rates. No barrier of a metal precursor, or on a nitride, was checked. As a rough test of energies, one molecule's ligand exchanges in r²SCAN+rVV10 released this share of a whole cycle's measured heat, which includes the film's condensation: 72% for Al₂O₃. RPBE has no dispersion term, so can put a state that dispersion binds, as it does a large adsorbed molecule, far too high. The methods' agreement is therefore also counted without it."], "members": [{"member": "Br", "note": "Its own record lists a doubt. Its largest rise ends at a product far above its lowest.", "r²SCAN+rVV10": -0.95, "HSE06-D3(BJ)": -0.96, "rev-vdW-DF2": -0.53, "RPBE": 0.73, "ωB97M-V": -1.01}, {"member": "Cl", "note": "Its own record lists a doubt. Its largest rise ends at a product far above its lowest.", "r²SCAN+rVV10": -1.3, "HSE06-D3(BJ)": -1.25, "rev-vdW-DF2": -0.89, "RPBE": 0.28, "ωB97M-V": -1.34}, {"member": "I", "note": "Its own record lists a doubt. In RPBE another of its products lies lower.", "r²SCAN+rVV10": -0.59, "HSE06-D3(BJ)": -0.68, "rev-vdW-DF2": -0.21, "RPBE": 1.15, "ωB97M-V": -0.66}, {"member": "Me", "r²SCAN+rVV10": -1.2, "HSE06-D3(BJ)": -1.18, "rev-vdW-DF2": -1.09, "RPBE": -0.43, "ωB97M-V": -1.13}, {"member": "OMe (monomer)", "note": "Its own record lists a doubt. Its largest rise ends at a product far above its lowest.", "r²SCAN+rVV10": -2.99, "HSE06-D3(BJ)": -2.79, "rev-vdW-DF2": -2.43, "RPBE": -0.66, "ωB97M-V": -2.96}], "agreement": {"margin": 0.03, "all methods but RPBE": {"on_each_member's_sign": {"agree": 5, "disagree": 0}, "on_each_pair's_order": {"agree": 9, "disagree": 1}}, "all methods": {"on_each_member's_sign": {"agree": 2, "disagree": 3}, "on_each_pair's_order": {"agree": 9, "disagree": 1}}, "HSE06-D3(BJ) against r²SCAN+rVV10": {"on_each_member's_sign": {"agree": 5, "disagree": 0}, "on_each_pair's_order": {"agree": 10, "disagree": 0}, "mean_difference": 0.034, "mean_absolute_difference_as_percent_of_the_mean_size": 5.3, "mean_absolute_difference_in_changes_between_members_as_percent_of_their_mean_size": 12.4}, "rev-vdW-DF2 against r²SCAN+rVV10": {"on_each_member's_sign": {"agree": 5, "disagree": 0}, "on_each_pair's_order": {"agree": 9, "disagree": 1}, "mean_difference": 0.376, "mean_absolute_difference_as_percent_of_the_mean_size": 26.7, "mean_absolute_difference_in_changes_between_members_as_percent_of_their_mean_size": 18.3}, "ωB97M-V against r²SCAN+rVV10": {"on_each_member's_sign": {"agree": 5, "disagree": 0}, "on_each_pair's_order": {"agree": 10, "disagree": 0}, "mean_difference": -0.014, "mean_absolute_difference_as_percent_of_the_mean_size": 3.8, "mean_absolute_difference_in_changes_between_members_as_percent_of_their_mean_size": 7.2}, "RPBE against r²SCAN+rVV10": {"on_each_member's_sign": {"agree": 2, "disagree": 3}, "on_each_pair's_order": {"agree": 9, "disagree": 1}, "mean_difference": 1.62, "mean_absolute_difference_as_percent_of_the_mean_size": 115.2, "mean_absolute_difference_in_changes_between_members_as_percent_of_their_mean_size": 63.7}}}]}